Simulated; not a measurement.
{"formula": "MgAlVO4", "space_group": "Imma", "property": "altermagnetism and spin splitting", "method": {"name": "r²SCAN+U (U = 1 eV on V)", "program": "dft", "known_error": "Its classing of a given order agreed with a second analysis for all 137 antiferromagnets in our tests, so it is as sure as the calculated order and structure."}, "notes": ["These values belong to the calculated collinear order, which may well not be the real one, and another order would have others.", "The remaining notes are on the crystal's structure and ground state.", "In our tests on oxides, the gap in r²SCAN with a U missed measured ones by 0.5 eV on average, and was about as often too wide as too narrow.", "r²SCAN+U can choose the wrong magnetic order, or give one to a crystal that really has none."], "caution": "Some of these results are doubtful; see the notes after them.", "values": {"is_altermagnet": false, "largest_spin_moment_within_a_sphere_μB": 1.5, "best_other_order_less_best_altermagnet_meV_per_magnetic_atom": -0.1}, "structure": {"cell": {"a": 5.832, "b": 5.8, "c": 8.196}, "sites": [["Mg", "4c", 0.25, 0.25, 0.25], ["Al", "4e", 0, 0.25, 0.6307], ["V", "4a", 0, 0, 0], ["O", "8h", 0, 0.0009, 0.2417], ["O", "8i", 0.2488, 0.25, 0.9982]], "relaxed_in": "r²SCAN+U (U = 1 eV on V)", "starting_structure": "a calculated one from the Alexandria database"}, "ground_state": {"method": "r²SCAN+U", "program": "dft", "energy_above_hull_meV_per_atom": 27, "magnetic_order": "antiferromagnetic"}, "notes_on_the_results": {"notes": ["In the calculated order, spins are opposed in all of the V–V pairs at 2.90 Å. The real crystal's pattern can be another.", "It isn't an altermagnet, since a translation takes one spin's atoms to the other's, which makes the two spins' bands the same at every k-point. Of the orders that were searched, the best altermagnet lies within 0.5 meV per V of it, which is too close to rank. That compares the best order of each sort on the structure and k-points of the search's rougher runs, and so leaves out what each gains by relaxing."]}}